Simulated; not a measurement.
{"formula": "LaNbO4", "space_group": "I4_1/a", "property": "the electronic and static permittivities, Born charges and optical vibrations at Γ", "method": {"name": "the dielectric response, starting from the crystal as relaxed in HSE06", "program": "our DFT code", "run_in": "HSE06", "as_run": ["Our DFT code calculated the response to a field and the vibrations at Γ by perturbation theory in HSE06, for the relaxed crystal. The force constants come from a coarser k-mesh than usual, and are corrected by the change that r²SCAN shows between the two."], "by_quantity": ["birefringence: HSE06, of the electrons alone, at long wavelengths; in size", "refractive index: HSE06, of the electrons alone, at long wavelengths"], "in_general": "Perturbation theory gives the electronic permittivity and, except in most magnets, the Born charges. Where it can't take the ground state's functional, another stands in. Harmonic vibrations give the ions' part. Against measurements, r²SCAN's electronic permittivity was typically 5% off (HSE06's 2%), at worst 31% high or 66% low, and the top frequency 3%. Across 120 crystals, r²SCAN's static permittivity was typically 4% off below 20, and 21% above. Our DFT code gives the electrons' response and force constants. A repeat uses VASP. Our own scripts take slopes where runs give only forces or Berry phases, impose symmetry and sum rules, find the modes, and apply Gonze and Lee's formulas."}, "notes": ["Our DFT code calculated the response to a field and the vibrations at Γ by perturbation theory in HSE06, for the relaxed crystal. The force constants come from a coarser k-mesh than usual, and are corrected by the change that r²SCAN shows between the two."], "structure": {"origin_choice": 2, "cell": {"a": 5.394, "c": 11.634}, "sites": [["La", "4a", 0, 0.25, 0.125], ["Nb", "4b", 0, 0.25, 0.625], ["O", "16f", 0.1584, 0.0058, 0.71]], "relaxed_in": "HSE06", "starting_structure": "a measured one from the Crystallography Open Database"}, "values": {"electronic_permittivity": 4.03, "static_permittivity": 16.1, "refractive_index": 2.007, "birefringence": 0.045, "lowest_optical_vibration_at_Γ_in_cm⁻¹": 91, "highest_vibration_at_Γ_without_the_longitudinal_shift_in_cm⁻¹": 830, "highest_vibration_at_Γ_with_the_longitudinal_shift_in_cm⁻¹": 843}, "notes_on_the_results": {"notes": ["Electronic permittivity ε∞, with the ions held: 4.09 in the plane of a and b and 3.91 along c, with a mean of 4.03. Well below the gap and above the vibrations, the mean gives a refractive index of 2.007, and the birefringence is 0.045, with the lower index for a field along c.", "Born charges in e, as means over directions: La +4.53, Nb +5.13, O −2.41 (principal values −4.01, −1.89 and −1.34).", "Static permittivity, with the ions free and the cell held: 17.5 in the plane of a and b and 13.2 along c, with a mean of 16.1. Of the 12.0 that the ions add to the mean, 3.69 comes from the vibration at 137 cm⁻¹ (kinetic energy 89% O), 2.80 from that at 179 cm⁻¹ (45% La, 32% Nb and 23% O) and 1.60 from that at 211 cm⁻¹ (89% O). The polar vibrations' mean frequency, weighted by what each adds and taken over inverse squares, is 182 cm⁻¹.", "Optical vibrations at Γ, without the longitudinal shift, run from 91 to 830 cm⁻¹, and number 33. The lowest one's kinetic energy is 66% Nb and 25% O, and the highest one's 100% O. With the field that a long polar wave brings, the highest frequency in any direction is 843 cm⁻¹, and that vibration's kinetic energy is 79% O and 20% Nb."]}, "run_times": {"this_calculation": ["Our DFT code, HSE06 DFPT Γ-point phonons with their ground state (12 atoms, 3×3×3 k-mesh): 2.0 min on 16 vCPUs (AMD EPYC).", "Our DFT code, r²SCAN DFPT Γ-point phonons with their ground state, 2 runs (12 atoms): 8 s (3×3×3 k-mesh) and 12 s (60 k-points) on 16 vCPUs (AMD EPYC).", "Our DFT code, HSE06 single point (12 atoms, 16 k-points): 8 s on 16 vCPUs (AMD EPYC).", "Our DFT code, HSE06 DFPT permittivity and Born charges with their ground state (12 atoms, 16 k-points): 1.8 min on 16 vCPUs (AMD EPYC).", "Together these used 67 vCPU-minutes."]}}